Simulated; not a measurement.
{"formula": "CoIr8", "space_group": "I4/mmm", "property": "electric field gradients and quadrupole couplings", "method": {"name": "r²SCAN", "program": "dft", "known_error": "These runs use the DFT code's usual PAW data, as the ground state did."}, "notes": ["The gradients are for atoms at rest. Vzz is the tensor's principal value of largest size. A coupling is the size of eQVzz/h, for the isotope's tabulated quadrupole moment Q (Stone, IAEA, INDC(NDS)-0833, 2021). A site's number counts its element's sites in the structure's order.", "Spin–orbit coupling is left out, which can move the gradients at and beside Ir. In our tests it moved some heavy elements' by next to nothing, and Bi's in Bi₂Se₃ by over half.", "The gradients are those of the magnetic state, whose order, uneven filling of the orbitals or slight distortion can give a site a gradient or an asymmetry that the structure's symmetry forbids. Where it makes a site's atoms differ, the largest is given. An NQR line leaves out the hyperfine field of that order, which would split it.", "The remaining notes are on the crystal's structure and ground state.", "r²SCAN puts the magnetic metals Cr, Fe and Co too low in energy beside many of their compounds, so one that has been made can seem unstable, most of all where that element is among its competing phases.", "r²SCAN can give a metal moments that are too large, or that the real one lacks, and can choose the wrong order."], "caution": "Some of these results are doubtful; see the notes after them.", "structure": {"cell": {"a": 8.096, "c": 3.819}, "sites": [["Co", "2a", 0, 0, 0], ["Ir", "8h", 0.3339, 0.3339, 0], ["Ir", "8i", 0.3319, 0, 0]], "relaxed_in": "r²SCAN", "starting_structure": "a calculated one from the Alexandria database"}, "values": {"sites": {"Co": {"Vzz_1e21_V_per_m2": -0.56, "asymmetry": 0.0, "isotope": "59Co", "quadrupole_coupling_size_MHz": 5.69, "highest_NQR_line_MHz": 1.22}, "Ir1": {"Vzz_1e21_V_per_m2": -5.94, "asymmetry": 0.26, "Vzz_axis": "at right angles to c", "isotope": "191Ir", "quadrupole_coupling_size_MHz": 117, "highest_NQR_line_MHz": 59.3}, "Ir2": {"Vzz_1e21_V_per_m2": -3.5, "asymmetry": 0.97, "isotope": "191Ir", "quadrupole_coupling_size_MHz": 69.1, "highest_NQR_line_MHz": 39.6}}}, "ground_state": {"method": "r²SCAN", "program": "dft", "energy_above_hull_meV_per_atom": 25, "magnetic_order": "antiferromagnetic"}, "notes_on_the_results": {"notes": ["By Löwdin's projections in the DFT code, Ir1's d orbitals hold 7.87 electrons, and dxy + dx²−y² − (dxz + dyz)/2 − dz² is +0.02, with z along the axis of Vzz; Ir2's d orbitals hold 7.88 electrons, and dxy + dx²−y² − (dxz + dyz)/2 − dz² is 0.00, with z along the axis of Vzz. These counts move charge from anions to cations, so they compare only between sites with like neighbours, and to about 0.03 electron. A positive imbalance makes Vzz more positive, but uneven p orbitals, which aren't counted, often outweigh it.", "The gradient at Ir1 and Ir2 is less sure than the known error says.", "At Co, a coarser mesh of k-points may change the gradient by up to a quarter, or by 0.04 × 10²¹ V/m² where it is small.", "Where the asymmetry is near 1, Vzz's sign and axis say little."]}, "run_times": {"this_property": ["r²SCAN single point with electric field gradients (18 atoms, 704 k-points, spin-polarised): 2.1 min on 16 vCPUs (Intel Xeon).", "r²SCAN single point with electric field gradients on a coarser k-mesh as a check (18 atoms, 350 k-points, spin-polarised): 2.6 min on 4 vCPUs (Intel Xeon).", "r²SCAN single point (18 atoms, 350 k-points, spin-polarised): 32 s on 16 vCPUs (AMD EPYC).", "Together these used 53 vCPU-minutes."]}}